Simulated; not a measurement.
{"formula": "CuAl2O4", "space_group": "I4_1/amd", "property": "relaxed structure and ground state", "method": {"name": "r²SCAN+U (U = 3 eV on Cu)", "program": "dft", "in_general": "The crystal is relaxed with density functional theory in a plane-wave PAW code, using r²SCAN+U, with spin. That is r²SCAN, a meta-GGA functional, with Dudarev's U of 1.4 eV on Ti, 1 eV on V, 1 eV on Cr, 1.7 eV on Mn, 2.5 eV on Fe, 2.3 eV on Co, 2.4 eV on Ni, 2.7 eV on Mo, 3 eV on W and 3 eV on Cu. DFT starts from a learned potential's guess (PET-MAD or PET-OMat) where that lies near the starting structure, and from the starting structure too where the guess goes far. A few collinear magnetic orders are tried wherever a moment survives, and the relaxation keeps the starting symmetry unless such an order, or an order of the orbitals, lowers it. All this is at 0 K, for perfectly ordered crystals, without zero-point energy, spin–orbit coupling or long-range dispersion forces. Each U acts on the metal's d orbitals, made orthogonal to its neighbours' orbitals. Shinagawa et al. fitted the values to oxides' enthalpies and cathodes' voltages (2026, arXiv:2611.35542), and we refitted V's and Fe's to measured enthalpies, since theirs act on other orbitals and are too strong on these. With a U the d electrons can settle in several states. So where a magnetic ion's electrons have a choice of orbitals, or a magnet has little or no gap, the DFT code searches for the lowest state within the cell. Where its orbitals have less symmetry than the crystal, the atoms are free to follow. Bonding puts some charge into orbitals that are formally empty, most often under 0.4 of an electron for each orbital and spin, but up to about 0.75 in those that point at the anions around trivalent or tetravalent Mn or Ni. So a d shell's printed occupations add up to more than its ion's count, by about 0.3 for a divalent ion in an oxide, 1 for a trivalent one, 2 for a tetravalent one, and 2 to 4.5 where it is formally empty. Cu's U is our own, since Shinagawa et al.'s fit couldn't tell it from zero. We chose 3 eV since it fits the measured enthalpies of Cu's mono- and dihalides together, and suits its oxides' gaps. Monovalent Cu's occupations add up to a little under 10, and trivalent Cu's can come close to divalent Cu's.", "caveats": ["The reference energies of O₂, F₂, Cl₂ and each metal with a U, and most values of U, were fitted to measured formation enthalpies, which may have included this crystal's.", "Copper's U was chosen here to suit its halides' measured enthalpies and its oxides' gaps, which may have included this crystal's.", "It is calculated as a normal spinel, with all the Cu on the tetrahedral sites. Real samples are partly inverted."]}, "caution": "Some of these results are doubtful; see the notes after them.", "structure": {"origin_choice": 2, "cell": {"a": 5.851, "c": 7.637}, "sites": [["Cu", "4a", 0, 0.75, 0.125], ["Al", "8d", 0, 0, 0.5], ["O", "16h", 0, 0.0377, 0.2534]], "relaxed_in": "r²SCAN+U (U = 3 eV on Cu)", "starting_structure": "a calculated one from the Materials Project", "before_relaxation": {"space_group": "Fd-3m", "origin_choice": 2, "cell": {"a": 8.062}, "sites": [["Cu", "8a", 0.125, 0.125, 0.125], ["Al", "16d", 0.5, 0.5, 0.5], ["O", "32e", 0.2645, 0.2645, 0.2645]]}}, "values": {"volume_Å3_per_atom": 9.34, "density_g_per_cm3": 4.61, "formation_energy_eV_per_atom": -2.617, "band_gap_eV": 1.55, "least_direct_gap_eV": 1.67, "magnetic_order": "antiferromagnetic", "net_spin_moment_μB_per_formula_unit": 0.0, "largest_atomic_spin_moment_μB": 0.75}, "notes_on_the_results": {"notes": ["Relaxed CuAl₂O₄: space group I4_1/amd, 14 atoms in the primitive cell, 9.34 Å³ per atom, 4.61 g/cm³", "The crystal began in space group Fd-3m with 14 atoms in the primitive cell, and lost some of that symmetry.", "Neighbours: Cu has 4 O at 1.95 Å [CuO₄ tetrahedron, angles 105 to 120°]. Al has 6 O (2 at 1.90 and 4 at 1.92 Å) [AlO₆ octahedron, angles 81 to 99°]. O has 3 Al (1 at 1.90 and 2 at 1.92 Å) and 1 Cu at 1.95 Å. The shortest Al–Al distance is 2.82 Å, Cu–Al 3.22 Å and Cu–Cu 3.49 Å.", "Formation energy: −2.617 eV per atom, from Cu's fitted energy, fcc Al (space group Fm-3m) and O₂'s fitted energy.", "Magnetism: antiferromagnetic, with no net moment. Spins are opposed in half of the Cu–Cu pairs at 3.49 Å. The spins form alternating (100) layers, 2.9 Å apart. In the usual cubic axes of the undistorted crystal, they are (110) layers. The moments within atomic spheres, whose radii are about 0.4 of each atom's shortest bond and so grow with it, are Cu ±0.75, O ±0.04 μB.", "This is the lowest state found from seven collinear starts. On the structure relaxed from parallel spins, rougher runs with fewer k-points give the states these energies in meV per Cu, by the share of Cu–Cu pairs that are opposed: this order (half at 3.49 Å and all at 5.63 Å), −3.9; half at 3.49 Å and half at 5.63 Å, −2.5; 1/4 at 3.49 Å and half at 5.63 Å, −2.4; 3/4 at 3.49 Å and half at 5.63 Å, −2.0; parallel, 0; all at 3.49 Å and none at 5.63 Å, +0.3. With the full k-points, and relaxed only where that promised a gain, this state lies 3.9 meV per Cu below parallel spins. Relaxing this order promised next to no gain, so its structure is the one to which the parallel start relaxed. The list leaves out the state without moments, which lies at +691.", "Occupations of the d shells' natural orbitals, out of 1 for each spin, with U = 3 eV on Cu: Cu, majority 1.00 × 2, 0.99 × 3 and minority 1.00 × 2, 0.99 × 2, 0.25.", "These electrons may settle in several states, and this is the lowest that a search found in this cell. Their orbitals have less symmetry than the starting structure, and the atoms were free to follow. A run that starts from free atoms' orbitals, with high parallel spins, ends instead in a metal. That lies 61 meV per atom above the lowest state that a search of the orbitals finds, with both on a starting guess that a learned potential had relaxed and DFT hadn't.", "Band gap (r²SCAN+U): 1.55 eV, indirect. The least direct gap is 1.67 eV. That is in the zone of the magnetic cell, which is twice as large as the crystal's primitive cell and folds its bands."]}, "run_times": {"this_calculation": ["r²SCAN+U single point (14 atoms, 4×4×4 k-mesh, spin-polarised): 10 s on 4 vCPUs (Intel Xeon 6975P-C).", "r²SCAN+U search for the lowest filling of the orbitals, 3 runs (spin-polarised, light settings): from 6 s (28 atoms, 18 k-points) to 72 s (14 atoms, 3×3×3 k-mesh) on 4 vCPUs (AMD EPYC 9R45), summing to 2.1 min.", "r²SCAN+U single point, 15 runs: from 3 s (14 atoms, 48 k-points, light settings) to 20 s (28 atoms, 32 k-points, spin-polarised, light settings) on 4 vCPUs, summing to 2.8 min.", "r²SCAN+U single point (28 atoms, 150 k-points, spin-polarised): 10 s on 16 vCPUs (AMD EPYC).", "r²SCAN+U relaxation, 2 runs (14 atoms, 5×5×5 k-mesh, spin-polarised): 60 s (6 steps) and 1.8 min (11 steps) on 4 vCPUs (Intel Xeon).", "r²SCAN+U relaxation, 2 runs (14 atoms, spin-polarised): 9 s (300 k-points, 2 steps) and 31 s (4×4×4 k-mesh, 9 steps) on 16 vCPUs.", "r²SCAN+U single point with band energies (28 atoms, 150 k-points, bands at 73 k-points, spin-polarised): 53 s on 4 vCPUs (AMD EPYC 9R45).", "r²SCAN+U single point with band energies (28 atoms, 150 k-points, bands at 8 k-points, spin-polarised): 15 s on 16 vCPUs (AMD EPYC).", "Together these used 52 vCPU-minutes."]}}